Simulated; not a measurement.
{"material": "amorphous Ge₄₇Se₃₁Te₂₂", "family": "infrared chalcogenide glasses", "design": {"base": "Ge", "second": "Se", "second_percent": 31, "third": "Te", "third_percent": 22, "fourth": null, "fourth_percent": 0}, "nominal_atomic_percent": {"Ge": 47.0, "Se": 31.0, "Te": 22.0}, "method": "A learned potential (a NEP) cooled 6 melts of about 100 atoms (starting temperature 1200 K) at 0.7 K/ps, under 0.3 GPa, and another, PET-MAD, annealed them. r²SCAN+rVV10 then relaxed each glass's atoms and volume at 0 K. The melts were cooled under a load, which was chosen to bring six trial glasses near their measured densities. So fast a quench leaves more disorder than a real glass has, and the composition may really crystallise or unmix. VASP then calculated the cells in r²SCAN+rVV10 at one k-point, without spin. A cell counts as relaxed if no force is over 0.15 eV/Å. A learned potential proposes how the ions follow a strain or a field, and directions in which it slides are pinned. That can leave one cell's modulus a fifth too high. The moduli are Voigt's averages, an upper bound. Neighbours are counted within 0.4 Å of the sum of their covalent radii but not across four-membered rings, and their means are over the atoms. The mean bond length averages each kind of bond's median. The formation energy is from the elements' crystals and molecules, whose runs had their own cutoff and k-meshes, with no correction. The electrons' responses are plain r²SCAN's. The spectrum is of independent electrons on a finer mesh, with the empty bands raised by HSE06's shift. Tauc's line is fitted where α is 100,000 to 400,000 per cm. The index is at 1550 nm, from that spectrum alone. The index leaves out the defects' absorption, below the Tauc gap or under 0.25 eV in r²SCAN. A nearly gapless cell's index can be a fifth from the others'.", "check_against_measurements": {"summary": "Against measurements on chalcogenide films and glasses, this method's mean error, and its root-mean-square error in a change, were: density 3% low and 4% (32 cases, and 1 with no value); Young's modulus 14% low and 20% (32 cases); index 7% high and 11% (18 cases); dielectric constant κ 4% high and 24% (8 cases, and 2 with no value); Tauc gap 22% low and 29% (27 cases). Over amorphous materials of all sorts, they were 1% high and 2% for 50 bond lengths, and 1% high and 13% for 53 coordination numbers. Between like materials the Tauc gap did no better than predicting no change. There were too few cases to judge dielectric constant κ. No formation energy or thermal conductivity was compared.", "properties": {"density": {"bar": "met", "least_change_taken_as_resolved": "10%"}, "Young's modulus": {"bar": "missed, with an error in a change of 20%, against a bar of 13% and 44% for predicting no change", "least_change_taken_as_resolved": "22%"}, "refractive index": {"bar": "missed, with an error in a change of 11%, against a bar of 3.5% and 22% for predicting no change", "least_change_taken_as_resolved": "13%"}, "mean bond length": {"bar": "missed, with an error in a change of 2.7% among films, against a bar of 2% and 22% for predicting no change", "least_change_taken_as_resolved": "4%"}, "mean coordination number": {"bar": "missed, with an error in a change of 13% (15% among films), against a bar of 10% and 69% for predicting no change", "least_change_taken_as_resolved": "17%"}}, "failed": {"Tauc gap, between like materials": "an error in a change of 29%, against a bar of 9% and 24% for predicting no change"}}, "remarks": ["Tauc's line is fitted to the cells' mean r²SCAN spectrum of independent electrons, raised by that much, where α is 100,000 to 400,000 cm⁻¹."], "caution": "Some of these results are doubtful; see the notes after them.", "density_g_per_cm3": {"mean": 5.083, "standard_error": 0.029, "cells": 6}, "youngs_modulus_gpa": {"mean": 29.188, "standard_error": 0.786, "cells": 6}, "refractive_index": {"mean": 4.085, "standard_error": 0.129, "cells": 4}, "static_dielectric_constant": {"mean": 25.994, "standard_error": 2.528, "cells": 4}, "tauc_gap_ev": {"mean": 0.66, "standard_error": 0.053, "cells": 4}, "mean_coordination": {"mean": 2.947, "standard_error": 0.018, "cells": 6}, "mean_bond_length_angstrom": {"mean": 2.584, "standard_error": 0.008, "cells": 6}, "formation_energy_ev_per_atom": {"mean": -0.056, "standard_error": 0.002, "cells": 6}, "reuss_lower_bound_on_youngs_modulus_gpa": 26.465, "neighbours": {"Ge": {"Ge": {"number": 0.752, "median_distance_angstrom": 2.556}, "Se": {"number": 1.578, "median_distance_angstrom": 2.478}, "Te": {"number": 1.174, "median_distance_angstrom": 2.736}}, "Se": {"Ge": {"number": 2.392, "median_distance_angstrom": 2.478}}, "Te": {"Ge": {"number": 2.508, "median_distance_angstrom": 2.736}}}, "spectrum": {"note": "Near and below the gap it includes the defect states that so fast a quench leaves.", "photon_energy_ev": [0.2, 0.7, 1.2, 1.7, 2.2, 2.7, 3.2, 3.7], "epsilon_2": [0.0, 2.471, 5.26, 8.449, 10.709, 12.545, 13.65, 13.913]}, "notes_on_the_results": {"remarks": ["Cell 3's response to a field is kept, but is doubtful. Its gap in r²SCAN is under 0.25 eV on the spectrum's finer mesh, and defect levels often inflate such a cell's ε∞, which here is 13.4.", "Where a cell's gap on that mesh is over 0.25 eV, ε∞ is 12.7, 13.1, 16.2.", "HSE06's highest filled and lowest empty levels at Γ, which may be a defect's, lie 0.82, 0.73, 0.71, 0.73 eV apart in the cells. It puts the six levels on each side of the gap 0.32 eV further apart, on average, than r²SCAN does.", "The cells' own indices are 3.937, 3.933, 4.021, 4.463, and those cells' mean density is 5.116 g/cm³.", "These cells' mean spectrum absorbs at the index's wavelength (α is about 30,000 cm⁻¹), so that figure is the real part."]}, "run_times": ["melt and quench on a learned NEP in LAMMPS, and an anneal on PET-MAD-S 1.6, 6 runs (100 atoms): 724 to 1,410 s each on 4 vCPUs (AMD EPYC, Intel Xeon).", "r²SCAN+rVV10 relaxation in VASP, 6 runs (100 atoms): 680 to 1,729 s each on 16 vCPUs (AMD EPYC, Intel Xeon).", "r²SCAN response to a field in VASP, 4 runs (100 atoms): 1,734 to 3,363 s each on 16 vCPUs (AMD EPYC, Intel Xeon).", "r²SCAN+rVV10 force constants in VASP, 4 runs (100 atoms): 454 to 689 s each on 16 vCPUs (AMD EPYC).", "r²SCAN+rVV10 elastic constants in VASP, 6 runs (100 atoms): 658 to 1,295 s each on 16 vCPUs (AMD EPYC, Intel Xeon).", "HSE06 levels in VASP, 4 runs (100 atoms): 156 to 221 s each on 16 vCPUs (AMD EPYC, Intel Xeon).", "r²SCAN optical spectrum in VASP, 4 runs (100 atoms): 342 to 605 s each on 16 vCPUs (AMD EPYC, Intel Xeon)."]}